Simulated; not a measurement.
{"formula": "Ag2HgGeTeSe3", "space_group": "Cm", "property": "surface energy and work function", "of": {"face": "(1 1 0)", "terminations": ["half a plane of Te, with Ag at 0.51 Å beneath it as cut", "half a plane of Te, with Hg at 0.66 Å beneath it as cut"]}, "method": {"name": "r²SCAN+rVV10 on a slab", "program": "dft", "known_error": "In our r²SCAN tests, work functions were 0.2 eV too low on average and up to 0.7 (37 faces of 16 crystals), and five elements' mean surface energies within 21% of measurement; compounds' are untested."}, "notes": ["The surface stress is rough: in our test on one face of a metal, it went from 0.8 to 1.9 N/m with the mesh and the thickness.", "The cut leaves half of one plane on each side, and a face that ends in a whole plane can have very different values.", "The slab's two sides differ, so its energy and stress are their means, and any pair of numbers is in the order of the terminations.", "The slab is bare and stoichiometric. A learned potential (PET-OMat) chose its cut and starting positions, from which r²SCAN+rVV10 relaxed it, with its middle held. A reconstruction may have been missed, and no other thickness was tried.", "The values leave out spin–orbit coupling.", "The remaining notes are on the crystal's structure and ground state.", "r²SCAN+rVV10 puts Cu's and Ag's filled d levels too high, so such a compound's gap is typically 0.6 to 1.1 eV too narrow, and can close."], "caution": "Some of these results are doubtful; see the notes after them.", "values": {"mean_surface_energy_J_per_m2": 0.47, "work_function_eV": null, "mean_tensile_surface_stress_averaged_over_directions_N_per_m": 0.2, "outer_atoms_move_out_from_slab_middle_A": [{"Te": 0.23}, {"Te": 0.2}]}, "structure": {"cell": {"a": 8.58, "b": 8.348, "c": 7.34, "beta": 124.38}, "sites": [["Ag", "4b", 0, 0.2219, 0], ["Hg", "2a", 0.4382, 0, 0.4843], ["Ge", "2a", 0.9499, 0, 0.4815], ["Te", "2a", 0.3164, 0, 0.7618], ["Se", "2a", 0.8292, 0, 0.7017], ["Se", "4b", 0.3602, 0.2722, 0.2441]], "relaxed_in": "r²SCAN+rVV10", "starting_structure": "a calculated one from the Open Quantum Materials Database", "slab": {"atoms": 48, "thickness_A": 16.2, "surface_cell": {"a": 7.34, "b": 11.23, "gamma": 102.8}}}, "ground_state": {"method": "r²SCAN+rVV10", "program": "dft", "energy_above_hull_meV_per_atom": 30, "magnetic_order": "none"}, "notes_on_the_results": {"notes": ["The crystal has next to no gap, but the slab has one of 0.44 eV, and its Fermi level is taken at the middle of that. So its levels are unreliable, and aren't given as values.", "Relaxing moves Hg atoms by up to 1.5 Å, so the values are of a face that has rearranged, and may no longer end as it was cut.", "The cut breaks 2.5 Ag–Se (2.59 Å), 2.5 Ag–Te (2.80 Å), 2.5 Hg–Se (2.72 Å), 1.2 Ge–Te (2.61 Å) and 1.2 Hg–Te (2.76 Å) bonds per nm², for the two new faces together.", "Another cut of this face gives 0.37 J/m², as the mean of its two sides.", "The remaining notes are on the crystal's structure and ground state.", "The crystal's relaxation moved far from the starting structure."]}, "run_times": {"this_property": ["The learned potential PET-OMat, first guess at the structure, which DFT may not use (8 atoms): 10 s on 4 vCPUs (AMD EPYC).", "The learned potential PET-OMat, screening and relaxations of candidate slabs, 3 runs (at most 112 atoms): from 53 s (1 face) to 3.6 min (13 faces) on 16 vCPUs (Intel Xeon), summing to 5.6 min.", "r²SCAN+rVV10 relaxation in a fixed cell, 4 runs (cell with vacuum): from 2.8 min (24 atoms, 49 k-points, 8 steps) to 7.6 min (48 atoms, 20 k-points, 9 steps) on 16 vCPUs (AMD EPYC), summing to 21 min.", "r²SCAN+rVV10 single point, 7 runs: from 42 s (8 atoms, 1,100 k-points) to 4.4 min (48 atoms, 40 k-points, cell with vacuum) on 16 vCPUs (AMD EPYC), summing to 21 min.", "r²SCAN+rVV10 single point with band energies, 3 runs (cell with vacuum): from 2.9 min (24 atoms, 100 k-points, bands at 38 k-points) to 5.9 min (48 atoms, 40 k-points, bands at 17 k-points) on 16 vCPUs (AMD EPYC), summing to 14 min.", "Together these used 16 vCPU-hours.", "These runs were for 4 cuts of its faces together."]}}